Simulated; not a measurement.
{"formula": "Rh2MnSb", "space_group": "I4/mmm", "property": "Bader charges", "method": {"name": "r²SCAN, with Bader's analysis of the density", "program": "our DFT code", "known_error": "In our tests on over 100 crystals, our DFT code's and VASP's mean charges of an element differed by 0.01 e in the median, and by about 0.3 e at most, in perchlorates, where our DFT code's match a calculation with all the electrons."}, "notes": ["A Bader charge is not an oxidation state: in a salt it's usually smaller, and in an alloy it also counts how the atoms share the space.", "Our own script averages the atoms' charges, and gives any maximum of the density on a bond between two like atoms of a non-metal or metalloid to those atoms.", "Electrons between the atoms, as in an electride, count as an atom's unless the density has a maximum there.", "The values leave out spin–orbit coupling.", "The remaining notes are on the crystal's structure and ground state.", "r²SCAN can give a metal moments that are too large, or that the real one lacks, and can choose the wrong order."], "values": {"mean_charges_e": {"Rh": -0.63, "Mn": 0.87, "Sb": 0.39}, "mean_basin_volumes_Å3": {"Rh": 16.8, "Mn": 10.6, "Sb": 17.0}}, "structure": {"cell": {"a": 4.158, "c": 7.078}, "sites": [["Rh", "4d", 0, 0.5, 0.25], ["Mn", "2a", 0, 0, 0], ["Sb", "2b", 0, 0, 0.5]], "relaxed_in": "r²SCAN", "starting_structure": "a calculated one from the Materials Cloud three-dimensional crystals database, as copied in the data set Massive Atomic Diversity"}, "ground_state": {"method": "r²SCAN", "program": "our DFT code", "energy_above_hull_meV_per_atom": 29, "magnetic_order": "ferromagnetic"}, "run_times": {"this_property": ["Our DFT code, r²SCAN single point with Bader charges (4 atoms, 3,456 k-points, spin-polarised): 64 s on 4 vCPUs (AMD EPYC)."]}}